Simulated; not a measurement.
{"formula": "Fe5Ir", "space_group": "Cmmm", "property": "surface energy and work function", "of": {"face": "(0 1 0)", "termination": "2 Fe, with FeIr at 1.48 Å beneath it as cut"}, "method": {"name": "r²SCAN on a slab", "program": "dft", "known_error": "In our r²SCAN tests on four faces of Fe and Ni, work functions were 0.25 to 1.0 eV too low, and Fe's mean surface energy matched measurement; other magnets' are untested."}, "notes": ["The slab was started in the crystal's magnetic order, and no other was tried at the face.", "The surface stress is rough: in our test on one face of a metal, it went from 0.8 to 1.9 N/m with the mesh and the thickness.", "The moments are sizes, for each element's outermost atoms, however deep those lie. Each is within a sphere whose radius is about 0.4 of its atom's shortest bond, so a change in that bond at the face changes the value by that alone.", "The cut breaks 59.1 Fe–Fe (2.49 to 2.89 Å) and 11.8 Fe–Ir (2.91 Å) bonds per nm², for the two new faces together.", "The slab is bare and stoichiometric. A learned potential (PET-OMat) chose its cut and starting positions, from which r²SCAN relaxed it. A reconstruction may have been missed, and no other thickness was tried.", "The values leave out spin–orbit coupling.", "The remaining notes are on the crystal's structure and ground state.", "r²SCAN puts the magnetic metals Cr, Fe and Co too low in energy beside many of their compounds, so one that has been made can seem unstable, most of all where that element is among its competing phases.", "The magnetic orders were compared without spin–orbit coupling, which is strong on Ir, and can change which is lowest.", "r²SCAN can give a metal moments that are too large, or that the real one lacks, and can choose the wrong order."], "structure": {"cell": {"a": 4.121, "b": 8.767, "c": 4.106}, "sites": [["Fe", "2a", 0, 0, 0], ["Fe", "4i", 0, 0.3301, 0], ["Fe", "4j", 0, 0.168, 0.5], ["Ir", "2c", 0.5, 0, 0.5]], "relaxed_in": "r²SCAN", "starting_structure": "a calculated one from the Alexandria database", "slab": {"atoms": 18, "thickness_A": 13.2, "surface_cell": {"a": 4.12, "b": 4.11, "gamma": 90.0}}}, "values": {"surface_energy_J_per_m2": 2.57, "work_function_eV": 3.59, "tensile_surface_stress_averaged_over_directions_N_per_m": 1.0, "outer_atoms_move_out_from_slab_middle_A": {"Fe": -0.05}, "moment_within_spheres_of_topmost_atoms_μB": {"Fe": 3.26, "Ir": 0.81}, "their_moment_within_spheres_in_the_crystal_μB": {"Fe": 2.92, "Ir": 0.77}}, "ground_state": {"method": "r²SCAN", "program": "dft", "energy_above_hull_meV_per_atom": 2, "magnetic_order": "ferromagnetic"}, "run_times": {"this_property": ["The learned potential PET-OMat, first guess at the structure, which DFT may not use (6 atoms): 9 s on 4 vCPUs (AMD EPYC).", "The learned potential PET-OMat, screening and relaxations of candidate slabs, 4 runs (at most 96 atoms): from 26 s (1 face) to 2.5 min (14 faces) on 16 vCPUs (AMD EPYC), summing to 4.2 min.", "r²SCAN relaxation in a fixed cell, 3 runs (18 atoms, spin-polarised, cell with vacuum, 5 steps): from 2.5 min to 5.3 min (both of those: 81 k-points) on 4 vCPUs (Intel Xeon), summing to 11 min.", "r²SCAN relaxation in a fixed cell (36 atoms, 40 k-points, spin-polarised, cell with vacuum, 5 steps): 3.4 min on 16 vCPUs (Intel Xeon).", "r²SCAN single point, 6 runs (spin-polarised): from 81 s (6 atoms, 3,136 k-points) to 6.8 min (6 atoms, 3,024 k-points) on 4 vCPUs, summing to 20 min.", "r²SCAN single point, 2 runs (spin-polarised): 64 s (12 atoms, 1,512 k-points) and 3.1 min (36 atoms, 84 k-points, cell with vacuum) on 16 vCPUs (Intel Xeon).", "Together these used 5.2 vCPU-hours.", "These runs were for 4 cuts of its faces together."]}}